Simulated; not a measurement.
{"formula": "RbCuHgF6", "space_group": "Imma", "property": "refractive index and optical absorption", "method": {"name": "r²SCAN by independent particles, moved to HSE06's gap, without excitons, local fields, phonons or spin–orbit coupling", "program": "dft", "known_error": "We have no test on magnets, and in our tests on 54 other crystals with direct gaps over 1.2 eV, it missed the refractive index measured below the gap by 3% on average."}, "notes": ["Spin–orbit coupling, which is left out, narrows the band gap by an estimated 0.10 eV, and may move the onsets by as much.", "The onsets share the error of HSE06's gap. In our tests on 44 magnetic insulators of 3d metals, HSE06 missed the measured gap, mostly an edge of absorption, by 0.7 eV on average, and was usually too wide.", "Coordinates of k are in the reciprocal axes of the conventional cell.", "The remaining notes are on the crystal's structure and ground state.", "r²SCAN can choose the wrong magnetic order, or give one to a crystal that really has none."], "caution": "Some of these results are doubtful; see the notes after them.", "values": {"refractive_index_at_long_wavelengths": 1.69, "electronic_permittivity": 2.84, "refractive_index_at_589_nm": 1.75, "refractive_index_at_589_nm_by_polarisation": {"along a": 1.72, "along b": 1.78, "along c": 1.74}, "birefringence_at_long_wavelengths": 0.033, "birefringence_at_589_nm": 0.053, "abbe_number": 13, "onset_of_direct_absorption_at_1_per_μm_eV": 3.21, "onset_above_band_gap_eV": 0.34, "onset_of_direct_absorption_at_10_per_μm_eV": 3.91, "direct_absorption_at_589_nm_per_μm": 0, "efficiency_of_an_ideal_solar_cell_0.5_μm_thick_by_direct_absorption_percent": 3.0}, "structure": {"cell": {"a": 7.507, "b": 7.323, "c": 10.096}, "sites": [["Rb", "4e", 0, 0.25, 0.6562], ["Cu", "4a", 0, 0, 0], ["Hg", "4c", 0.25, 0.25, 0.25], ["F", "4e", 0, 0.25, 0.0445], ["F", "4e", 0, 0.25, 0.3628], ["F", "16j", 0.176, 0.0283, 0.8697]], "relaxed_in": "r²SCAN", "starting_structure": "a calculated one from the Alexandria database"}, "ground_state": {"method": "r²SCAN", "program": "dft", "energy_above_hull_meV_per_atom": 0, "magnetic_order": "antiferromagnetic"}, "notes_on_the_results": {"notes": ["Every transition is moved up by 1.73 eV, which makes the least direct gap 2.87 eV, as in HSE06. That is also its band gap.", "The transition across r²SCAN's least direct gap, at the zone-boundary point k = (0, 0.5, 0.5), is forbidden or nearly so: its Kane energy 2|p|²/m is under 0.01 eV. No transition at that point up to 3.0 eV higher has a mean Kane energy of 1 eV.", "Direct absorption that is under 1 per μm, but can still matter in a thick piece, begins at the least direct gap of 2.87 eV.", "Some polarisation reaches 1 per μm at 3.20 eV, and at 3.33 eV all of them do, a spread of 0.13 eV. By axis, it is first reached at 3.32 eV along a, 3.20 eV along b and 3.20 eV along c.", "Up to 10 eV, the mean ε₂, smoothed by 0.1 eV, has 5 peaks, of which the lowest in energy and the most prominent are 0.62 at 3.5 eV, 3.6 at 4.0 eV, 1.7 at 5.0 eV and 2.1 at 5.9 eV.", "Sunlight (AM1.5G) offers 2.6 mA/cm² above the band gap of 2.87 eV, of which a film 500 nm thick on a mirror, with no reflection at its front, absorbs 1.3. With only the radiative loss of a perfect absorber with that gap, a film's efficiency would be 3.0%. That is as uncertain as the absorption near the edge.", "The shift exceeds the gap that it corrects, so the strength of the absorption near the edge is uncertain. Where that absorption is strong, the index is uncertain too, even at long wavelengths. In a magnet one shift for all transitions is crude, and those within an ion's own shell, which colour many such crystals, are missing. If p, d or f levels of Hg form a band edge, spin–orbit coupling mixes them, which can brighten a weak or forbidden transition, though not one that parity forbids, and can shrink the spread between polarisations.", "The remaining notes are on the crystal's structure and ground state.", "Without a U, the gap in r²SCAN of a compound with moments on an open d shell can be several times too narrow."]}, "run_times": {"this_property": ["HSE06 single point with band energies (18 atoms, 3×3×3 k-mesh, bands at 7 k-points, spin-polarised): 90 s on 16 vCPUs (Intel Xeon).", "r²SCAN single point with independent-particle optics (18 atoms, 5×5×5 k-mesh, 148 bands, k·p interpolation between the k-points, spin-polarised): 2.0 min on 16 vCPUs (Intel Xeon).", "r²SCAN single point with independent-particle optics (18 atoms, 5×5×5 k-mesh, 1 k-point for the optics, 24 empty bands, spin-polarised): 66 s on 16 vCPUs (Intel Xeon).", "Together these used 74 vCPU-minutes."]}}